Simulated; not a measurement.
{"material": "amorphous SiO₂/largely crystalline HfO₂ with an oxide layer of 75% Sc and 25% Y", "family": "dipole layers between amorphous silica and largely crystalline hafnia", "design": {"dopant": "Y", "codopant": "Sc", "share": 75}, "added_cations_1e14_per_cm2": {"Sc": 5.44, "Y": 1.81}, "method": "Learned potentials made this structure. NEP89 quenched the two films, and PET-MAD relaxed them, and then, with every mass set to 25 u, melted the middle of the stack at 5000 K, held it at 3200 K for 4.5 ps, cooled it to 1400 K in 9 ps and then to 100 K, and relaxed it. r²SCAN at 500 eV (PAW, Γ point, dipole correction) then relaxed it for up to 12 steps, towards 0.12 eV/Å. Atoms tagged 0 stayed where the potentials put them, and those tagged 2 moved as one body. The undoped stacks' and crystalline oxides' values were calculated beforehand in the DFT code, with the same PAW files. A threshold shift is the vacuum step of a blank, which is the same stack with a layer of HfO₂, less this stack's.", "check_against_measurements": "This method missed its check: for six elements, differences between mean shifts were 0.32 V off, where 0.25 was allowed and predicting no change gives 0.44. That supports a large change's direction, and not its size. The other quantities are unchecked. Measured with Sc alone, in other stacks: −0.05 V for a whole film of its oxide, with fixed charge taken out (Adachi et al., ECS Transactions 11(4), 157, 2007). Measured with Y alone, in other stacks: −0.14 V for 0.1 nm of its oxide, and −0.22 V for 0.7 nm (Zheng et al., IEEE Transactions on Electron Devices, 2022).", "limits": "There is no silicon channel, gate metal or fixed charge, and the layer was put at the interface by hand. The potentials have no explicit long-range electrostatics. PET-MAD's energies favour large dipoles more than r²SCAN's do, so it probably exaggerates differences between layers. The slab's free faces can set its gap. The melt's height is fixed by an assumed volume for each oxide, which the added thickness mostly repeats.", "note": "This is one small glass. Its step scatters from glass to glass by 0.6 to 1.2 V, depending on the layer, so only the mean of many is a prediction. A state's shares are as the DFT code divides it among the atoms, and another division would give other shares.", "zero_of_the_shifts": "The blank only adds HfO₂ to HfO₂, which should shift nothing, yet its vacuum step lies 0.26 ± 0.05 V from that of the stack with no layer, for an unknown cause. So the zero of these shifts is unsure by about that much, and those from the blank were mostly more negative than the measured ones. This layer's mean shift is negative from the blank and positive from the stack with no layer, so the calculation doesn't show which way it moves a threshold.", "threshold_shift_of_all_cells_V": {"mean": -0.136, "standard_error": 0.066, "cells": 128, "mean_from_the_stack_with_no_layer": 0.129}, "r2SCAN": {"vacuum_step_hafnia_less_silica_eV": -0.588, "slab_gap_eV": 4.071, "highest_filled_state_shares": {"O": 0.95, "Si": 0.0, "Hf": 0.02, "Y": 0.0, "Sc": 0.03}, "lowest_empty_state_shares": {"O": 0.47, "Si": 0.01, "Hf": 0.48, "Y": 0.0, "Sc": 0.04}, "threshold_shift_V": -1.234, "largest_force_left_eV_per_angstrom": 0.121, "dopants": {"Sc": {"effective_coordination_number": 5.19, "oxygen_bond_angstrom": 2.098, "share_of_its_oxygens_on_Si": 0.48, "share_of_its_oxygens_on_Hf": 0.57}, "Y": {"effective_coordination_number": 4.93, "oxygen_bond_angstrom": 2.257, "share_of_its_oxygens_on_Si": 0.36, "share_of_its_oxygens_on_Hf": 0.55}}, "Si_O_Si_bridges": 42, "oxygens_on_one_Si": 12, "O_O_bonds": 0}, "structure_from_the_learned_potentials": {"cell_angstrom": [10.5, 10.5, 29.0], "elements": "O O Si O O O O O O Si Si Si Si O O Si O Si O O O Si Si O O Si O O Si O O O O Si O Si Si O O Si O O O O O O O O Si O O O Si O O O O Si Si Si Si O Si Si O O O O O Si O O Hf O O Hf O Hf Hf O O O Hf Hf O O Hf O Hf O Hf O O O Hf O Hf O O O O O Hf O O O O O O O O O O O O O O O O Hf O O Hf Hf O O O Hf O O Hf Hf O O O Hf O O Hf Hf O Hf Hf Hf O O Y Sc Sc O Sc Sc O Sc Sc O Y O O O O O O O", "tags": "11001001010010001110111011101010100111100110100101100101011000010011101021212121212121112222221211111221222211121111211111121122221122221221212211111111111111111111", "positions_angstrom": [[2.886, 3.438, 15.08], [4.426, 8.44, 9.994], [0.344, 5.976, 6.297], [9.718, 9.804, 5.486], [4.529, 2.85, 10.567], [4.152, 6.838, 7.984], [7.251, 0.693, 5.37], [9.312, 2.626, 12.958], [0.529, 8.757, 7.605], [9.264, 3.215, 11.451], [0.458, 9.596, 8.977], [3.5, 6.407, 6.557], [2.468, 5.049, 14.823], [6.832, 5.11, 6.847], [0.654, 3.058, 8.029], [5.507, 4.121, 6.716], [6.863, 10.489, 9.861], [9.503, 9.1, 11.549], [7.943, 5.647, 9.249], [6.113, 8.684, 7.99], [10.291, 4.475, 11.586], [4.56, 4.154, 9.598], [8.045, 6.909, 13.084], [4.323, 5.068, 6.1], [3.146, 2.266, 12.665], [1.686, 8.643, 11.429], [4.728, 9.012, 15.261], [5.189, 3.599, 8.224], [0.653, 2.074, 9.331], [5.562, 2.706, 5.844], [9.136, 7.679, 12.135], [8.28, 10.356, 7.573], [9.851, 2.235, 10.282], [6.818, 10.139, 8.257], [4.544, 0.043, 5.454], [3.371, 1.91, 11.098], [6.893, 0.1, 11.48], [3.867, 0.409, 10.842], [9.704, 9.168, 9.936], [5.759, 1.071, 6.007], [3.595, 9.379, 7.604], [1.961, 4.929, 13.262], [5.607, 5.165, 10.288], [9.48, 6.137, 7.227], [1.956, 2.249, 10.313], [8.721, 3.647, 7.578], [3.735, 7.748, 5.595], [1.743, 9.315, 9.949], [0.486, 8.895, 5.97], [7.793, 3.731, 11.012], [0.486, 9.503, 12.259], [1.92, 6.02, 6.775], [4.563, 8.34, 8.408], [9.955, 8.489, 14.909], [1.916, 9.595, 5.526], [3.113, 4.792, 9.546], [0.292, 7.362, 5.401], [4.294, 9.415, 11.246], [7.173, 5.189, 10.625], [8.717, 0.44, 6.102], [3.476, 9.358, 5.976], [0.119, 4.393, 5.819], [10.071, 3.192, 6.813], [3.197, 2.062, 14.276], [9.642, 1.796, 6.1], [0.574, 0.648, 8.601], [3.099, 8.886, 12.21], [6.432, 1.214, 12.508], [7.202, 6.158, 11.915], [8.234, 5.179, 7.714], [8.394, 10.179, 11.961], [5.866, 0.78, 7.603], [6.641, 5.883, 22.103], [8.064, 4.958, 17.939], [4.892, 6.996, 21.812], [7.509, 6.953, 18.365], [6.64, 4.51, 23.575], [5.146, 4.753, 19.308], [1.394, 3.219, 23.203], [2.169, 0.838, 14.596], [3.143, 4.51, 23.574], [6.412, 8.503, 19.373], [8.392, 8.47, 23.199], [3.036, 1.955, 18.505], [1.395, 9.725, 21.616], [9.033, 7.969, 19.247], [8.497, 3.937, 19.572], [9.334, 2.43, 18.612], [3.141, 5.883, 22.101], [3.142, 9.76, 23.575], [10.142, 0.636, 22.099], [10.142, 4.513, 23.576], [3.142, 2.069, 23.63], [6.642, 7.319, 23.628], [0.98, 8.682, 19.34], [1.394, 4.474, 21.619], [8.181, 4.882, 15.923], [10.044, 5.327, 20.035], [5.363, 6.09, 17.806], [4.553, 3.169, 18.118], [6.469, 5.565, 15.246], [8.39, 4.474, 21.62], [8.392, 3.219, 23.203], [1.12, 6.843, 18.392], [10.142, 2.071, 23.627], [3.141, 7.319, 23.626], [4.892, 1.748, 21.813], [10.142, 7.322, 23.627], [1.898, 0.879, 17.308], [6.512, 0.492, 19.92], [8.943, 6.841, 16.645], [8.39, 9.724, 21.615], [7.431, 0.15, 15.026], [8.273, 0.079, 17.717], [3.356, 0.79, 20.039], [1.662, 3.366, 18.66], [8.392, 6.999, 21.812], [6.794, 5.785, 20.01], [6.638, 3.234, 19.496], [3.323, 10.231, 16.037], [2.961, 8.801, 19.179], [4.505, 1.262, 14.889], [10.232, 0.821, 17.701], [6.642, 0.634, 22.103], [4.58, 0.332, 17.715], [7.333, 2.904, 16.094], [10.141, 9.762, 23.569], [1.393, 8.469, 23.199], [4.892, 9.721, 21.618], [1.394, 1.751, 21.812], [8.146, 9.726, 19.539], [1.422, 5.119, 19.419], [4.893, 4.472, 21.617], [6.643, 2.069, 23.629], [6.643, 9.76, 23.574], [4.893, 8.467, 23.201], [3.305, 5.552, 19.964], [8.392, 1.75, 21.811], [3.142, 0.634, 22.103], [5.297, 6.926, 15.921], [1.392, 6.999, 21.811], [4.738, 9.679, 19.484], [10.141, 5.885, 22.103], [4.893, 3.218, 23.201], [6.718, 8.086, 16.858], [1.291, 7.139, 11.304], [1.79, 5.152, 11.122], [8.547, 1.924, 14.797], [5.828, 10.374, 14.06], [5.742, 9.422, 12.001], [0.435, 7.4, 16.384], [10.396, 4.536, 13.764], [9.645, 3.632, 15.318], [8.148, 8.822, 15.664], [0.621, 9.967, 14.526], [0.325, 9.27, 17.624], [6.521, 1.802, 17.816], [10.178, 0.01, 19.79], [3.638, 6.047, 15.222], [7.231, 7.945, 14.029], [1.94, 8.891, 15.608], [8.849, 5.776, 13.961], [10.02, 0.795, 15.661], [1.068, 5.567, 15.495]]}, "structure_after_r2SCAN": {"cell_angstrom": [10.5, 10.5, 29.0], "elements": "O O Si O O O O O O Si Si Si Si O O Si O Si O O O Si Si O O Si O O Si O O O O Si O Si Si O O Si O O O O O O O O Si O O O Si O O O O Si Si Si Si O Si Si O O O O O Si O O Hf O O Hf O Hf Hf O O O Hf Hf O O Hf O Hf O Hf O O O Hf O Hf O O O O O Hf O O O O O O O O O O O O O O O O Hf O O Hf Hf O O O Hf O O Hf Hf O O O Hf O O Hf Hf O Hf Hf Hf O O Y Sc Sc O Sc Sc O Sc Sc O Y O O O O O O O", "tags": "11001001010010001110111011101010100111100110100101100101011000010011101021212121212121112222221211111221222211121111211111121122221122221221212211111111111111111111", "positions_angstrom": [[2.735, 3.021, 14.939], [4.387, 8.428, 9.984], [0.344, 5.976, 6.297], [9.718, 9.804, 5.486], [4.362, 3.03, 10.637], [4.152, 6.838, 7.984], [7.251, 0.693, 5.37], [9.163, 2.521, 12.698], [0.529, 8.757, 7.605], [9.075, 3.192, 11.243], [0.458, 9.596, 8.977], [3.5, 6.407, 6.557], [2.293, 4.6, 14.597], [6.832, 5.11, 6.847], [0.654, 3.058, 8.029], [5.507, 4.121, 6.716], [6.907, 10.543, 9.86], [9.478, 8.945, 11.472], [7.91, 5.683, 9.22], [6.113, 8.684, 7.99], [10.088, 4.462, 11.368], [4.449, 4.223, 9.524], [7.972, 6.83, 12.996], [4.323, 5.068, 6.1], [3.13, 1.843, 12.572], [1.734, 8.631, 11.456], [4.498, 8.536, 15.114], [5.189, 3.599, 8.224], [0.576, 2.072, 9.308], [5.562, 2.706, 5.844], [9.112, 7.507, 12.007], [8.28, 10.356, 7.573], [9.684, 2.198, 10.1], [6.818, 10.139, 8.257], [4.544, 0.043, 5.454], [3.308, 1.899, 10.988], [6.955, 0.113, 11.499], [3.911, 0.498, 10.447], [9.685, 9.103, 9.872], [5.759, 1.071, 6.007], [3.595, 9.379, 7.604], [1.794, 4.445, 13.037], [5.485, 5.282, 10.149], [9.48, 6.137, 7.227], [1.839, 2.278, 10.325], [8.721, 3.647, 7.578], [3.735, 7.748, 5.595], [1.715, 9.244, 9.947], [0.486, 8.895, 5.97], [7.587, 3.699, 10.842], [0.428, 9.364, 12.213], [1.92, 6.02, 6.775], [4.563, 8.34, 8.408], [9.711, 8.157, 14.755], [1.916, 9.595, 5.526], [2.984, 4.797, 9.365], [0.292, 7.362, 5.401], [4.258, 9.565, 11.088], [7.041, 5.208, 10.532], [8.717, 0.44, 6.102], [3.476, 9.358, 5.976], [0.119, 4.393, 5.819], [10.071, 3.192, 6.813], [3.056, 1.631, 14.162], [9.642, 1.796, 6.1], [0.574, 0.648, 8.601], [3.104, 9.17, 12.156], [6.677, 1.148, 12.676], [7.069, 6.14, 11.834], [8.234, 5.179, 7.714], [8.4, 10.018, 11.95], [5.866, 0.78, 7.603], [6.376, 5.371, 21.85], [7.825, 4.535, 17.675], [4.628, 6.484, 21.559], [7.304, 6.511, 18.171], [6.375, 3.998, 23.322], [4.874, 4.256, 19.039], [1.129, 2.707, 22.95], [1.953, 0.473, 14.445], [2.878, 3.998, 23.321], [6.171, 8.027, 19.162], [8.128, 7.958, 22.946], [2.772, 1.487, 18.279], [1.13, 9.213, 21.364], [8.808, 7.526, 19.054], [8.179, 3.481, 19.304], [8.993, 1.973, 18.315], [2.876, 5.371, 21.848], [2.877, 9.248, 23.322], [9.877, 0.124, 21.846], [9.877, 4.001, 23.323], [2.878, 1.557, 23.377], [6.378, 6.807, 23.375], [0.712, 8.231, 19.099], [1.129, 3.962, 21.366], [7.917, 4.576, 15.663], [9.777, 4.834, 19.773], [5.115, 5.606, 17.561], [4.246, 2.71, 17.838], [6.274, 5.35, 14.895], [8.126, 3.962, 21.368], [8.128, 2.707, 22.95], [0.876, 6.396, 18.164], [9.878, 1.559, 23.374], [2.876, 6.807, 23.373], [4.628, 1.236, 21.56], [9.878, 6.81, 23.374], [1.633, 0.393, 17.095], [6.255, 0.014, 19.667], [8.746, 6.465, 16.481], [8.126, 9.212, 21.362], [7.057, -0.093, 15.168], [8.077, -0.447, 17.476], [3.097, 0.316, 19.798], [1.341, 2.844, 18.438], [8.127, 6.487, 21.559], [6.548, 5.261, 19.755], [6.354, 2.747, 19.135], [3.086, 9.791, 15.847], [2.711, 8.349, 18.921], [4.322, 0.77, 14.762], [9.981, 0.426, 17.47], [6.377, 0.122, 21.85], [4.329, -0.13, 17.492], [7.005, 2.627, 15.772], [9.877, 9.25, 23.316], [1.128, 7.957, 22.946], [4.627, 9.209, 21.365], [1.129, 1.239, 21.559], [7.891, 9.281, 19.321], [1.144, 4.626, 19.158], [4.628, 3.96, 21.364], [6.378, 1.557, 23.376], [6.378, 9.248, 23.321], [4.628, 7.955, 22.949], [3.027, 5.028, 19.705], [8.127, 1.238, 21.559], [2.877, 0.122, 21.85], [5.044, 6.522, 15.752], [1.127, 6.487, 21.558], [4.499, 9.21, 19.244], [9.876, 5.373, 21.85], [4.628, 2.706, 22.948], [6.519, 7.655, 16.663], [1.57, 7.082, 11.48], [1.641, 5.072, 10.976], [8.134, 1.635, 14.434], [5.713, 9.777, 14.024], [5.684, 9.547, 11.872], [0.226, 6.992, 16.153], [10.195, 4.264, 13.583], [9.331, 3.312, 15.052], [8.021, 8.606, 15.722], [0.366, 9.66, 14.431], [0.051, 8.833, 17.384], [6.263, 1.331, 17.384], [9.914, -0.416, 19.562], [3.441, 5.63, 14.944], [7.134, 7.941, 13.848], [1.709, 8.468, 15.395], [8.714, 5.62, 13.818], [9.674, 0.457, 15.444], [0.889, 5.136, 15.258]]}, "run_times": ["melt and quench of 2 cells with the learned potential PET-MAD, 64 runs (164 atoms): 3,015 to 5,520 s each on 4 vCPUs (AMD EPYC, Intel Xeon).", "r²SCAN relaxation, 128 runs (164 atoms): 101 to 997 s each on 16 vCPUs (AMD EPYC, Intel Xeon).", "HSE06 single point, 4 runs (164 atoms): 421 to 898 s each on 16 vCPUs (AMD EPYC, Intel Xeon)."]}